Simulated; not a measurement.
{"formula": "In3GaP4", "space_group": "P-43m", "property": "vacancy", "of": {"defect": "In vacancy", "ends_as": "P on In's site beside a vacancy of P", "charge": 0}, "method": {"name": "r²SCAN supercell, relaxed in a fixed cell", "program": "dft", "known_error": "In 25 pure metals the vacancy's energy was 0.3 eV from the measured one on average and up to 1.1 eV off, and five vacancies other than O's in compounds with a gap were 0.2 to 1.1 eV too low; no alloy or metallic compound was checked, and of magnetic compounds only two oxides, whose O vacancies were 0.3 and 0.9 eV too high."}, "notes": ["It is in a supercell of 64 atoms that repeats every 11.6 Å.", "In the compound the chemical potential of In is at most its element's, and wherever it is lower, the vacancy costs less by as much.", "Only the neutral defect was calculated, though in a crystal with a gap a charged one may cost less.", "The remaining notes are on the crystal's structure and ground state.", "The gap in r²SCAN is typically 20 to 30% too narrow, by our tests."], "values": {"formation_energy_with_its_atom_put_in_its_element_eV": 3.93, "the_same_with_no_atom_moved_eV": 4.75, "element_as": "tetragonal In (space group I4/mmm)", "change_of_net_moment_muB": 1.0}, "structure": {"cell": {"a": 5.792}, "sites": [["In", "3c", 0, 0.5, 0.5], ["Ga", "1a", 0, 0, 0], ["P", "4e", 0.2388, 0.2388, 0.2388]], "relaxed_in": "r²SCAN", "starting_structure": "a calculated one from the Alexandria database"}, "ground_state": {"method": "r²SCAN", "program": "dft", "energy_above_hull_meV_per_atom": 19, "magnetic_order": "none"}, "notes_on_the_results": {"notes": ["Relaxing moves the nearest atoms: 4 P by 0.20 to 2.46 Å inwards. One P atom moves into the empty site and leaves its own, so the defect is an antisite beside a vacancy of P. The distances that shorten by 0.4 Å or more, to under 3.6 Å, are 1 P–P from 4.28 to 2.26 Å, 1 In–In from 4.10 to 3.02 Å and 2 P–P from 4.10 to 2.29 Å.", "The crystal's gap in r²SCAN is 1.22 eV, and the vacancy leaves 1.0 electrons in it, about 0.9 eV above the valence band (from 0.7 to 1.5 eV in this cell).", "A learned potential (PET-OMat) gave DFT its first guess. It also pushed the atoms around this vacancy to look for other minima, and the lowest that it reached in that way led DFT to the form that counts. Such a search can miss a still lower one. Two further starting structures for DFT had a new bond between two of the vacancy's anions. Those gave no clearly lower form. Also relaxed: the same site from its first guess, 0.59 eV higher (its largest move is P's 0.21 Å); the same site from a starting structure with bonded anions, 1.13 eV higher (its largest move is P's 0.99 Å and its shortest new contact is P–P at 2.30 Å)."]}, "run_times": {"this_property": ["The learned potential PET-OMat, relaxations of a supercell with a vacancy (63 atoms, 1 defect position): 65 s on 16 vCPUs (AMD EPYC).", "r²SCAN relaxation in a fixed cell, 9 runs (4 k-points): from 20 s (63 atoms, 5 steps) to 63 s (63 atoms, 9 steps) on 16 vCPUs, summing to 6.1 min.", "r²SCAN single point, 14 runs (63 atoms, spin-polarised): from 21 s (4 k-points) to 1.7 min (3×3×3 k-mesh) on 16 vCPUs, summing to 9.7 min.", "r²SCAN single point, 2 runs (8 atoms): 5 s (32 k-points) and 9 s (6×6×6 k-mesh) on 4 vCPUs (AMD EPYC).", "Together these used 4.5 vCPU-hours.", "Its runs, timed or not, include those on the perfect crystal, but not any shared ones behind its element's energy."]}}